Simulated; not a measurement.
{"formula": "Au4BiSb", "space_group": "Amm2", "property": "plasma frequency and Fermi velocity", "method": {"name": "r²SCAN", "program": "The DFT code and BoltzTraP2 26.3.1", "known_error": "In our tests on 28 metals, its plasma frequencies missed the measured ones by 13% in the median and were mostly too high, most of all in the magnets Fe and FeSn, at 1.7 and 2.6 times the measured."}, "notes": ["BoltzTraP2 interpolated the bands from 255 irreducible k-points. The sums over the Fermi surface are at 300 K, without spin–orbit coupling. The plasma frequency is Drude's, unscreened. All electrons are taken to have one mean free path λ, which isn't calculated. Correlations that make electrons heavier are left out."], "structure": {"cell": {"a": 6.862, "b": 7.24, "c": 5.572}, "sites": [["Au", "8f", 0.2672, 0.1958, 0], ["Bi", "2a", 0, 0, 0.3305], ["Sb", "2b", 0.5, 0, 0.662]], "relaxed_in": "r²SCAN", "starting_structure": "a calculated one from the Alexandria database"}, "values": {"plasma_frequency_eV": 5.11, "rms_fermi_velocity_1e5_m_per_s": 7.95, "resistivity_times_mean_free_path_1e-16_ohm_m2": 16.1, "lowest_plasma_frequency_eV": 4.57, "highest_plasma_frequency_eV": 5.48, "resistivity_times_mean_free_path_along_best_axis_1e-16_ohm_m2": 14.6, "resistivity_times_mean_free_path_along_worst_axis_1e-16_ohm_m2": 19.4}, "ground_state": {"method": "r²SCAN", "program": "dft", "energy_above_hull_meV_per_atom": 92, "magnetic_order": "none"}, "notes_on_the_results": {"notes": ["The plasma frequency is 5.48 eV along a, 5.25 along b and 4.57 along c, with a root mean square of 5.11. On their own k-mesh, these sums have 0.37 states per eV and atom at the Fermi level.", "The resistivity times λ is 14.6 × 10⁻¹⁶ Ω m² along b, 15.0 along a and 19.4 along c, with a harmonic mean of 16.1."]}, "run_times": {"this_property": ["r²SCAN single point with band energies (6 atoms, 294 k-points, bands at 111 k-points): 45 s on 4 vCPUs (Intel Xeon).", "r²SCAN single point with band energies, 2 runs (6 atoms, 294 k-points): 26 s (bands at 255 k-points) and 31 s (bands at 320 k-points) on 16 vCPUs (Intel Xeon).", "BoltzTraP2, band interpolation and Boltzmann transport, 2 runs (6 atoms, 5 bands): 8 s (111 irreducible k-points) and 8 s (255 irreducible k-points) on 4 vCPUs (AMD EPYC).", "Together these used 19 vCPU-minutes."]}}